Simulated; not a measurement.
{"step": "Si3H8* → SiH3SiHSiH3* + H*", "covered_by": "PF3*, 2 in the cell, or 1.7 a nm²", "face": "NiSi₂(111)", "about": "Part of a network of reactions for the thermal atomic layer deposition of NiSi2 on itself. The slab was cut from the crystal at rev-vdW-DF2's lattice (a = 5.437 Å), and is 10.9 Å thick, with its lowest 50% of atoms held and Si outermost. In rev-vdW-DF2 it had the lowest surface energy of 18 endings of 9 low-index faces that aren't polar, each in its smallest cell, at chemical potentials midway between those of the film's equilibria with its two neighbouring solids. In rev-vdW-DF2's tests of this slab with Cl, CO and an adatom, a finer k-mesh than the energies' moved an energy of adsorption by up to 0.02 eV (2.5%), a wider cell (where the site was the same) by 0.009 eV (1.1%), and more held layers by 0.01 eV (1.2%), where the percentages are of those energies' mean size.", "method": "Plane-wave PAW DFT in our DFT code. rev-vdW-DF2 made the structures and vibrations, from starts that learned potentials proposed, and r²SCAN+rVV10, optB88-vdW and RPBE are single points on those structures. optB88-vdW is close kin to rev-vdW-DF2, so their agreement shows little. RPBE has no dispersion, so it binds large fragments too weakly, to the slab and to each other. A star marks what is adsorbed. Energies are electronic, with no zero-point energy unless they say so. PET-MAD ran with D3 dispersion. The slab is Ni36Si72, with its lowest 54 atoms held, in a cell of 1.15 nm² by 30 Å, with a dipole correction. Its k-mesh is 2×2 shifted for structures and 3×3 shifted for energies, which are extrapolated from a Gaussian smearing of 0.2 eV. Each energy had a search for lower electronic states. rev-vdW-DF2's also tested for a magnet, and the other methods have spin only where it found one. In a bond or a structure the slab's atoms are marked (s) and the layer's (l), and z is from the slab's highest atom under the layer alone. Atoms count as bonded within 1.22 times the sum of their covalent radii plus 0.1 Å, and hollows of different stacking aren't told apart. Wavenumbers are with the slab held still, so by the reduced mass the stretch of a bond to one of its atoms is too low, by up to about half where that atom is much the lighter. The layer is held still too, so the stretch of a heavy atom's bond to one of its light atoms can be several times too low. The layer's copies are spectators, and whatever the equation names is added to them. Every structure has that same count, which stay whole on the slab but are arranged anew, and its energy is taken against the layer alone, as its own search arranged it, which needn't be the lowest way. What is added can squeeze the spectators into the rest of a small cell, which can cost more than on a wide face at this coverage. Only a metal atom that is added, bare or in a complex, may bond to spectators, and not if one of its ligands is their like. Any other bond to one counts as another species, and so as another step. Whether such a layer would form, or last at a process's temperature, isn't tested here. Each reactant and product is at its lowest found, in a cell of its own with the whole layer. But Si3H8* was sought by landing the free molecule, so a lower form may lie behind a barrier. A path may pass through such a form, and the values still count from the given one.", "the_layer_alone_in_rev-vdW-DF2": {"copies_by_their_bonds": {"P to 1 Si": 2}}, "search": "The learned potential PET-MAD began 18 scans and 40 guesses with the bonds half made, tried tops in 112 further arrangements of the spectators, and refined the lowest. DFT tried 3 of its lowest paths, and a lower one may exist. Moves between sites, of the spectators too, are taken to be faster than the step.", "known_errors": ["Against 15 barriers of small molecules on Ru, Rh, Ir and NiAl, derived from measurements (three are those of functionals that match molecular beams, one of them RPBE), the mean absolute error was 0.41 eV (46% of the mean size) in rev-vdW-DF2, 0.50 (55%) in r²SCAN+rVV10, 0.35 (39%) in optB88-vdW and 0.16 (18%) in RPBE. On average rev-vdW-DF2 put the 7 from the gas 0.56 eV (77%) too low, the 5 splittings on the surface 0.29 eV (31%) too low and the 3 recombinations 0.28 eV (22%) too high. In rev-vdW-DF2, 29 differences between them of over 0.2 eV (0.87 on average) were 58% off, and 86% had the right sign. So rev-vdW-DF2 missed our pass mark (0.2 eV and 25%, with differences under 50% off and 85% right in sign). RPBE met it. Trends between faces are barely tested. No measured case had a halogen, a precursor or a large ligand, or was on Mo or a silicide.", "That check is of clean faces. Among spectators only two values were checked, water's binding among O on Ru and CO's barrier to burning among O on Rh (with 0.44 of a layer, against the measured 0.5), and the mean absolute error was 0.18 eV (20% of the mean size) in rev-vdW-DF2, 0.33 (37%) in r²SCAN+rVV10, 0.18 (21%) in optB88-vdW and 0.27 (30%) in RPBE. These are too few for a pass.", "A lower arrangement may exist. A fragment that is no step's reactant has seldom had such a start.", "Of 161 random states and tops on covered faces, a search twice as long from another seed found one lower by over 0.1 eV for 29 (18%), by 1.12 eV at most, and only a higher one for 25. It found one for 1 of the 2 that had none.", "In 14 random cases with no spin in the narrower cells, VASP's r²SCAN+rVV10 gave the saddles' heights over their two ends within 0.008 eV of this program's on average (1.0% of their mean size), and 0.04 eV at worst."], "outcome": "The top is a saddle that was converged on DFT's forces, with a negative curvature along its mode. DFT relaxations from its two sides gave the structures before and after it. Those could stop at 0.05 eV/Å, so either may be a shelf and no true minimum.", "top_above_the_reactants_eV": {"covered": {"rev-vdW-DF2": 0.61, "r²SCAN+rVV10": 0.56, "optB88-vdW": 0.68, "RPBE": 0.72, "range": "0.16 eV, 25% of their mean size (0.12 eV without RPBE)"}, "clean": {"rev-vdW-DF2": 0.5, "r²SCAN+rVV10": 0.52, "optB88-vdW": 0.55, "RPBE": 0.6}}, "top_above_the_free_molecule_eV": {"covered": {"rev-vdW-DF2": -0.01, "r²SCAN+rVV10": 0.0, "optB88-vdW": -0.09, "RPBE": 1.03, "range": "1.12 eV, 396% of their mean size (0.09 eV without RPBE)", "signs": "differ, but only by RPBE's"}, "clean": {"rev-vdW-DF2": -0.03, "r²SCAN+rVV10": 0.01, "optB88-vdW": -0.09, "RPBE": 0.9}}, "top_above_the_products_eV": {"covered": {"rev-vdW-DF2": 1.48, "r²SCAN+rVV10": 1.64, "optB88-vdW": 1.54, "RPBE": 1.56, "range": "0.16 eV, 10% of their mean size (0.16 eV without RPBE)"}, "clean": {"rev-vdW-DF2": 1.26, "r²SCAN+rVV10": 1.51, "optB88-vdW": 1.29, "RPBE": 1.34}}, "reaction_energy_eV": {"covered": {"rev-vdW-DF2": -0.87, "r²SCAN+rVV10": -1.08, "optB88-vdW": -0.85, "RPBE": -0.83, "range": "0.25 eV, 28% of their mean size (0.23 eV without RPBE)", "signs": "agree"}, "clean": {"rev-vdW-DF2": -0.76, "r²SCAN+rVV10": -0.99, "optB88-vdW": -0.74, "RPBE": -0.73}}, "rise_of_the_top_from_the_clean_face_eV": {"rev-vdW-DF2": 0.03, "r²SCAN+rVV10": -0.01, "optB88-vdW": 0.0, "RPBE": 0.13, "range": "0.14 eV, of values near zero (0.04 eV without RPBE)", "signs": "too near zero to tell"}, "rates": {"about": "By transition-state theory, at kT/h over the highest in free energy of the top and the two sides, with no tunnelling, diffusion or count of equivalent paths. Where two fragments meet, a constant is per site, and is to be multiplied by both coverages. The adsorbate's atoms vibrate harmonically on a rigid slab, with imaginary modes and those under 50 cm⁻¹ raised to that, which understates the entropy of what is loosely bound. They leave out the layer's own vibrations and the entropy of its arrangements.", "°C": [200, 300, 400], "forward": {"rev-vdW-DF2_zero_point_change_to_the_top_eV": -0.07, "rev-vdW-DF2_prefactor_over_the_top_at_300_°C_per_s": "1.7e+12", "log10_rate_constant_per_s": {"rev-vdW-DF2": [6.5, 7.5, 8.2], "r²SCAN+rVV10": [7.0, 7.9, 8.6], "optB88-vdW": [5.7, 6.9, 7.7], "RPBE": [5.3, 6.5, 7.4], "range": [1.7, 1.4, 1.2], "range_without_RPBE": [1.3, 1.0, 0.9]}}, "backward": {"rev-vdW-DF2_zero_point_change_to_the_top_eV": -0.05, "rev-vdW-DF2_prefactor_over_the_top_at_300_°C_per_s": "4.7e+12", "log10_rate_constant_per_s": {"rev-vdW-DF2": [-2.6, 0.1, 2.0], "r²SCAN+rVV10": [-4.3, -1.3, 0.8], "optB88-vdW": [-3.1, -0.4, 1.6], "RPBE": [-3.4, -0.5, 1.5], "range": [1.7, 1.4, 1.2], "range_without_RPBE": [1.7, 1.4, 1.2]}}, "from_the_gas": {"about": "Of an ideal gas that is trapped at every collision, and then either leaves or takes this step, on 15 sites a nm². It assumes a free way to where the path begins, which may be a ready hole in the layer, so the real chance may be orders of magnitude lower.", "collisions_per_site_and_s_at_10_Pa": [8400.0, 7600.0, 7000.0], "log10_chance_per_collision_if_the_way_in_is_free": {"rev-vdW-DF2": [-4.0, -3.9, -3.8], "r²SCAN+rVV10": [-4.1, -4.0, -3.9], "optB88-vdW": [-3.1, -3.2, -3.2], "RPBE": [-15.0, -13.0, -11.6], "range": [11.9, 9.8, 8.4], "range_without_RPBE": [1.0, 0.8, 0.7]}}}, "in_rev-vdW-DF2": {"apart": {"Si3H8*": "it lies clear of the slab", "H*": "H to 1 Si", "SiH3SiHSiH3*": "Si to 1 Si"}, "along_the_path": {"before": {"eV_against_the_top_on_the_structures_mesh": -0.63, "parting_Si5–H6_Å": 1.5, "bonded": "it lies clear of the slab"}, "top": {"eV_against_the_top_on_the_structures_mesh": 0.0, "parting_Si5–H6_Å": 1.69, "bonded": "Si to 1 Si; H to 1 Si"}, "after": {"eV_against_the_top_on_the_structures_mesh": -0.73, "parting_Si5–H6_Å": 2.58, "bonded": "Si to 1 Si; H to 1 Ni and 1 Si"}}, "at_the_top": {"bonds_to_the_slab_Å": {"Si5–Si(s)": [2.67], "H6–Si(s)": [1.72]}, "own_bonds_Å": {"Si1–H2": 1.49, "Si1–H3": 1.49, "Si1–H4": 1.5, "Si1–Si5": 2.36, "Si5–H6": 1.69, "Si5–H7": 1.5, "Si5–Si8": 2.35, "Si8–H9": 1.5, "Si8–H10": 1.49, "Si8–H11": 1.49}, "bader_charge_e": -0.16, "bader_charges_e": {"Si1": 2.0, "Si5": 0.9, "Si8": 2.04}, "work_function_eV": {"the_layer_alone": 4.33, "with_it": 4.14}, "wavenumbers_cm-1": "316i 42 48 57 88 91 105 123 144 332 372 409 420 452 483 536 638 662 765 814 836 880 898 900 903 1199 2107 2116 2131 2133 2151 2171 2176", "to_the_nearest_spectators_Å": ["H2–F(l) 2.77", "Si1–F(l) 3.86"], "structure_Å": "Si1 0.00 0.00 3.60; H2 1.36 0.55 3.34; H3 -1.03 0.94 3.08; H4 -0.19 -0.16 5.08; Si5 -0.34 -2.10 2.58; H6 0.38 -1.59 1.14; H7 0.72 -3.09 2.96; Si8 -2.47 -2.88 3.20; H9 -2.37 -3.35 4.62; H10 -2.90 -4.03 2.34; H11 -3.45 -1.76 3.13; Si(s) -0.63 -2.30 -0.06; F(l) 4.10 0.31 2.99; F(l) 0.62 3.76 2.97"}}, "notes": ["The two faces' tops are bound in unlike ways, so their difference includes a change of path.", "In RPBE the reactant lies above the free molecule at this structure, so barriers and rates from that state mean little there."], "doubts": ["Some of these results are doubtful; see the notes after them."], "notes_on_the_results": {"doubts": ["In rev-vdW-DF2 2 of 5 starts of H* didn't stay as they were. The lowest of those bonded to a spectator, or changed or pushed off one, 0.22 eV below the given state, which may be short-lived.", "In rev-vdW-DF2 3 of 4 starts of SiH3SiHSiH3* didn't stay as they were. The lowest of those bonded to a spectator, or changed or pushed off one, 0.39 eV below the given state, which may be short-lived."]}, "run_times": ["a search for a fragment's layers with the learned potential PET-MAD (144 atoms): 3,262 s on 16 vCPUs (AMD EPYC).", "anneals by molecular dynamics, and relaxations with a learned potential, and not DFT (116 atoms): 118 s on one shared H100.", "relaxations with a learned potential, and not DFT (116 atoms): 2 s on one shared H100.", "rev-vdW-DF2 relaxation of a slab in our DFT code, 4 runs (116 atoms): 98 to 170 s each on 16 vCPUs (AMD EPYC).", "rev-vdW-DF2 single point on a slab in our DFT code, with a search for lower electronic states, 4 runs (116 to 127 atoms): 29 to 646 s each on 16 vCPUs (AMD EPYC, Intel Xeon).", "a search for a fragment's poses with the learned potential PET-MAD (119 atoms): 942 s on 16 vCPUs (AMD EPYC).", "a search for a step's saddles with the learned potential PET-MAD, 2 runs (119 to 127 atoms): 1,739 to 3,810 s each on 16 vCPUs (AMD EPYC, Intel Xeon).", "a search for a fragment's poses among spectators with the learned potential PET-MAD (127 atoms): 771 s on 16 vCPUs (Intel Xeon).", "rev-vdW-DF2 search for a saddle and its ends in our DFT code, with the learned potential PET-MAD choosing the steps (127 atoms): 3,158 s on 16 vCPUs (Intel Xeon).", "r²SCAN+rVV10 single point on a slab in our DFT code, with a search for lower electronic states, 2 runs (116 to 127 atoms): 179 to 198 s each on 16 vCPUs (AMD EPYC).", "optB88-vdW single point on a slab in our DFT code, with a search for lower electronic states, 2 runs (116 to 127 atoms): 96 to 109 s each on 16 vCPUs (Intel Xeon).", "RPBE single point on a slab in our DFT code, with a search for lower electronic states, 2 runs (116 to 127 atoms): 113 to 116 s each on 16 vCPUs (Intel Xeon).", "rev-vdW-DF2 force constants of an adsorbate by finite differences in our DFT code, 2 runs (127 atoms): 793 to 918 s each on 16 vCPUs (Intel Xeon)."]}